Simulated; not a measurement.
{"formula": "Ca3Ni4Sn4", "space_group": "I-43m", "property": "optical response and colour of a metal", "method": {"name": "r²SCAN", "program": "dft", "known_error": "In our tests on 21 metals, its reflectance near 633 nm missed the measured one by 4 percentage points in the median, but by 19 to 28 in copper, TiN and AuAl₂, and in an earlier test by 38 in VN."}, "notes": ["The spectrum is that of independent particles, without local fields or spin–orbit coupling. The free electrons' damping isn't calculated, but taken as 0.1 eV. The transitions between bands are smeared by 0.1 eV, and their lifetimes, which would smooth peaks and dips, are left out.", "A reflectance is a flat surface's at normal incidence, and the colour is that of its mirror reflection in daylight. They and ε are means over polarisations. The film is free-standing and has that mean ε, and the sunlight is AM1.5G. The sphere is far smaller than the wavelength, and a value for a range is a mean over photon energy.", "These are the figures of the magnetic order that is given, and can change much with that order. The plasma energy and colour can be far off if the moments are false.", "The lowest plasmon is taken as the first energy at which ε₁ rises through zero with an ε₂ under 2, or under 5 if that zero is sharp. The strongest peak of energy loss can lie far higher. Over 8 eV ε₁ often grazes zero, so the plasmon can be many eV wide, and another zero could have counted. Its energy hasn't been tested against measurement."], "caution": "The crystal's structure or ground state is in some doubt; see the notes after the results.", "values": {"unscreened_plasma_energy_of_free_electrons_eV": 2.7, "lowest_plasmon_eV": 12.83, "interband_onset_eV": null, "reflectance_percent": {"450 nm": 48, "550 nm": 46, "633 nm": 50, "650 nm": 52}, "permittivity_at_633_nm": {"ε1": -1.0, "ε2": 15}, "interband_ε2": {"0.5 eV": 38, "0.75 eV": 36, "1 eV": 26, "1.25 eV": 31, "1.5 eV": 26, "2 eV": 14, "3 eV": 13, "5 eV": 6.7}, "plasmonic_quality_−ε1/ε2_at_633_nm": 0.07, "colour_CIELAB": {"L*": 74, "a*": 2, "b*": -1, "C*": 3}, "sunlight_absorbed_by_an_opaque_piece_percent": 46, "daylight_through_a_10_nm_film_percent": 30, "absorption_of_a_small_sphere_in_water_um2_per_um3": {"400 to 700 nm": 17, "700 to 1350 nm": 5.3}, "mean_interband_ε2_from_800_to_2500_nm": 31}, "structure": {"cell": {"a": 7.718}, "sites": [["Ca", "6b", 0, 0.5, 0.5], ["Ni", "8c", 0.1197, 0.1197, 0.1197], ["Sn", "8c", 0.3031, 0.3031, 0.3031]], "relaxed_in": "r²SCAN", "starting_structure": "a calculated one from the Alexandria database"}, "ground_state": {"method": "r²SCAN", "program": "dft", "energy_above_hull_meV_per_atom": 16, "magnetic_order": "ferromagnetic"}, "notes_on_the_results": {"notes": ["The mean ε₁ first rises through zero at 0.44 eV, but with an ε₂ of 46 that is too damped to count as a plasmon. The lowest zero that is sharp, or has little loss, is the plasmon at 12.83 eV.", "The mean ε₂ of the transitions between bands is already over 1 at 0.3 eV, the lowest energy that is looked at, so no onset is given. A clear window, in which it stays under 1 just above the plasmon, is looked for only where the plasmon lies under 5 eV.", "The absorption of a small sphere of it in water has no strong, clear peak between 0.5 and 5 eV, but rises to 78 μm² per μm³ by 5 eV. The sphere's plasmon needs ε₁ near −3.5 and a small ε₂.", "The remaining notes are on the crystal's structure and ground state.", "DFT often gives a metal weak moments that the real one lacks, so this one's may not be real."]}, "run_times": {"this_property": ["r²SCAN single point with independent-particle optics (11 atoms, 8×8×8 k-mesh, 101 empty bands, k·p interpolation between the k-points, spin-polarised): 30 min on 4 vCPUs (Intel Xeon 6975P-C)."]}}